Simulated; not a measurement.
{"formula": "LaMn2O5", "space_group": "Pbam", "property": "lattice thermal conductivity", "of": {"temperature_K": 300}, "method": {"name": "the phonons' Boltzmann equation with three-phonon, four-phonon and isotope scattering but none by spins, and wave-like tunnelling between branches, on forces from r²SCAN+U", "program": "The DFT code, phono3py 4.13 and FourPhonon 1.3, with our own scripts for the force constants", "known_error": "In our test of r²SCAN near 300 K on 44 crystals that are bonded in three dimensions, it lay typically 13% above single crystals' measured values and 50% above polycrystals', and one in ten was off by a factor of 2. None of those was a metal or a magnet, or held hydrogen."}, "notes": ["The crystal is taken as perfectly ordered, and any mixing of its elements on one kind of site, as in a solid solution, would usually lower the conductivity, and greatly if their masses differ widely.", "The conductivity is a mean over directions, for the perfect lattice as it is at 0 K, whether or not that survives to this temperature.", "The force constants were fitted to the forces in 22 randomly displaced supercells, with Born charges found by perturbation theory with PBEsol+U, on the crystal as relaxed in that, with a U of 3.9 eV on Mn.", "The strongest bonds set the cubic forces' share, which says little of a loosely held atom.", "The carriers' medians are weighted by the heat that each mode carries, and that of the free path needn't be the product of the other two. These medians follow whichever modes still carry the heat, so more scattering can raise them.", "Branches are counted from the lowest at each wavevector.", "The phonons' mesh has 175 wavevectors, and a listed mode's share of the heat is that of all its equivalent wavevectors together. The modes nearest Γ also stand for the longer waves that the mesh misses, so their shares, and those of the lowest frequencies, depend on the mesh.", "Tunnelling between branches is in the conductivity, and is left out of the shares of the heat and of the medians.", "The grains' walls are taken to scatter every phonon. The values by axis within one grain have the bulk crystal's tunnelling.", "An element's sites are numbered in the order in which the structure lists them.", "The heat capacity and the diffusivity too are the vibrations' alone.", "Wavevectors q are in the reciprocal axes of the conventional cell.", "The remaining notes are on the crystal's structure and ground state.", "In our tests on oxides, the gap in r²SCAN with a U missed measured ones by 0.5 eV on average, and was about as often too wide as too narrow.", "r²SCAN+U can choose the wrong magnetic order, or give one to a crystal that really has none."], "structure": {"cell": {"a": 7.695, "b": 8.715, "c": 5.744}, "sites": [["La", "4g", 0.1462, 0.3268, 0], ["Mn", "4e", 0, 0, 0.2594], ["Mn", "4h", 0.0886, 0.6485, 0.5], ["O", "4f", 0, 0.5, 0.281], ["O", "4g", 0.1524, 0.0499, 0], ["O", "4h", 0.1507, 0.061, 0.5], ["O", "8i", 0.0942, 0.7946, 0.2524]], "relaxed_in": "r²SCAN+U (U = 1.7 eV on Mn)", "starting_structure": "a calculated one from the Materials Project"}, "values": {"conductivity_W_per_m_K": 11, "conductivity_by_axis_W_per_m_K": {"a": 8.8, "b": 12, "c": 13}, "isotopically_pure_conductivity_W_per_m_K": 11, "conductivity_in_100_nm_grains_W_per_m_K": 5.8, "conductivity_by_axis_within_one_100_nm_grain_W_per_m_K": {"a": 4.2, "b": 6.1, "c": 7.1}, "frequency_below_which_heat_is_carried_in_100_nm_grains_cm-1": {"50%": 84, "90%": 252}, "percent_of_heat_by_the_lowest_three_branches_in_100_nm_grains": 56, "lattice_thermal_diffusivity_mm2_per_s": 4.3, "isochoric_heat_capacity_MJ_per_m3_K": 2.61, "heat_carriers": {"median_free_path_nm": 100, "median_speed_km_per_s": 3.3, "median_lifetime_ps": 22, "percent_of_heat_capacity_that_carries_half_the_heat": 0.53}, "frequency_below_which_heat_is_carried_cm-1": {"50%": 62, "90%": 180}, "percent_of_heat_by_frequency_cm-1": {"0 to 50": 33, "50 to 100": 44, "100 to 150": 10, "150 to 200": 6, "200 to 250": 1, "250 to 300": 1, "over 300": 4}, "percent_of_heat_by_branch": {"1": 27, "2": 24, "3": 24, "4": 2, "5": 1, "6": 1, "7 to 96": 21}, "modes_that_carry_the_most_heat": [{"branch": 3, "at": "q = (0, 0, 1/7)", "equivalent_wavevectors": 2, "frequency_cm-1": 58, "speed_km_per_s": 6.7, "lifetime_ps": 53, "percent_of_heat": 5.0}, {"branch": 3, "at": "q = (0, 1/5, 0)", "equivalent_wavevectors": 2, "frequency_cm-1": 59, "speed_km_per_s": 7.3, "lifetime_ps": 34, "percent_of_heat": 3.5}, {"branch": 3, "at": "q = (1/5, 0, 0)", "equivalent_wavevectors": 2, "frequency_cm-1": 49, "speed_km_per_s": 5.5, "lifetime_ps": 45, "percent_of_heat": 3.1}, {"branch": 3, "at": "q = (1/5, 1/5, 0)", "equivalent_wavevectors": 4, "frequency_cm-1": 75, "speed_km_per_s": 6.2, "lifetime_ps": 22, "percent_of_heat": 3.1}, {"branch": 2, "at": "q = (0, 1/5, 1/7)", "equivalent_wavevectors": 4, "frequency_cm-1": 47, "speed_km_per_s": 4.0, "lifetime_ps": 53, "percent_of_heat": 2.9}, {"branch": 1, "at": "q = (0, 0, 1/7)", "equivalent_wavevectors": 2, "frequency_cm-1": 28, "speed_km_per_s": 3.4, "lifetime_ps": 110, "percent_of_heat": 2.8}, {"branch": 1, "at": "q = (1/5, 0, 0)", "equivalent_wavevectors": 2, "frequency_cm-1": 29, "speed_km_per_s": 3.3, "lifetime_ps": 110, "percent_of_heat": 2.8}, {"branch": 2, "at": "q = (1/5, 1/5, 1/7)", "equivalent_wavevectors": 8, "frequency_cm-1": 55, "speed_km_per_s": 3.6, "lifetime_ps": 32, "percent_of_heat": 2.7}], "heat_capacity_weighted_anharmonic_linewidth_percent_of_frequency": 1.0, "cubic_forces_at_classical_thermal_displacements_percent_of_harmonic": 14, "four_phonon_percent_of_heat_carrying_phonons_scattering": 2, "tunnelling_percent_of_conductivity": 3}, "ground_state": {"method": "r²SCAN+U", "program": "dft", "energy_above_hull_meV_per_atom": 0, "magnetic_order": "antiferromagnetic"}, "notes_on_the_results": {"notes": ["The forces are those of the antiferromagnetic state that was calculated, at 0 K. Its spins or orbitals then have less symmetry than the crystal, so the fit averages the force constants over their domains, and misses the harmonic forces by 0.4%. Heat that the spins carry is left out, and so is their scattering of phonons. That scattering would lower the lattice's part, above all where the spins are disordered. In our test at 300 K, MnF₂, MnO and MnTe, and NiO and Fe₂O₃ with a U, came out at 0.7 to 1.4 times their measured conductivities, but Cr₂O₃ at 3.4 times.", "The conductivity would be 2% higher without four-phonon scattering, and unchanged in the relaxation-time approximation.", "Our own correction for the longest sound waves, which phono3py's mesh samples poorly, gives 19% of the conductivity.", "Tunnelling isn't calculated again for the mean values without four-phonon scattering, with one isotope of each element and in grains, but is held at 0.35 W/(m K).", "By the fitted force constants, the lowest optical mode at Γ is 98 cm⁻¹, moving the atoms mostly along c, with 87% of its kinetic energy on La; and the lowest mode of the waves that double the cell, at q = (0, 1/2, 0), is 62 cm⁻¹, moving the atoms mostly along a, with 48% of its kinetic energy on La, 30% on Mn (15% on Mn2 and 14% on Mn1) and 23% on O.", "A separate calculation of its harmonic spectrum, by frozen waves, found no imaginary mode at its own wavevectors."]}, "run_times": {"this_property": ["Drawing of randomly displaced supercells: 6 s on 4 vCPUs (AMD EPYC).", "r²SCAN+U single point, 26 runs (spin-polarised): from 2.3 min (192 atoms, 3 k-points) to 19 min (320 atoms, 6 k-points) on 16 vCPUs, summing to 3.2 h.", "PBEsol+U single point, 3 runs (64 atoms, spin-polarised): from 30 s (12 k-points) to 82 s (60 k-points) on 16 vCPUs (AMD EPYC), summing to 2.4 min.", "PBEsol+U search for the lowest filling of the orbitals (64 atoms, 6 k-points, spin-polarised, light settings): 1.7 min on 4 vCPUs (AMD EPYC).", "PBEsol+U relaxation (64 atoms, 12 k-points, spin-polarised, 6 steps): 47 s on 16 vCPUs (AMD EPYC).", "PBEsol+U single point with band energies, 2 runs (64 atoms, 60 k-points, spin-polarised): 2.8 min (bands at 33 k-points) and 3.8 min (bands at 20 k-points) on 16 vCPUs (AMD EPYC).", "PBEsol+U DFPT permittivity and Born charges with their ground state (64 atoms, 24 k-points, 96-point k-mesh for the field's response in a reduced basis, spin-polarised): 28 min on 32 vCPUs (AMD EPYC).", "phono3py and FourPhonon, phonon Boltzmann transport with three-phonon scattering and randomly sampled four-phonon processes, after a fit of force constants to given forces (32 atoms, 175 three-phonon q-points): 11 min on 16 vCPUs (Intel Xeon).", "Together these used 71 vCPU-hours."]}}